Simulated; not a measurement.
{"formula": "MnIn2O4", "space_group": "Fd-3m", "property": "band gap and magnetic moments under pressure", "method": {"name": "r²SCAN+U (U = 1.7 eV on Mn), from cells of slightly less and more volume with the shape and atoms relaxed, at 0 K", "program": "dft", "known_error": "In our tests of r²SCAN on nine mostly stiff crystals without moments, the gap's dE/d ln V was on average 1.0 eV from the measured one and its dE/dP 7 meV per GPa, though a soft crystal's error per GPa can be many times that, and those tests say nothing of a magnet's slopes."}, "notes": ["The remaining notes are on the crystal's structure and ground state.", "In our tests on oxides of divalent Mn or Ni, the gap in r²SCAN with a U was mostly too narrow, by up to 1.8 eV.", "r²SCAN+U can choose the wrong magnetic order, or give one to a crystal that really has none."], "caution": "Some of these results are doubtful; see the notes after them.", "structure": {"origin_choice": 2, "cell": {"a": 9.049}, "sites": [["Mn", "8a", 0.125, 0.125, 0.125], ["In", "16d", 0.5, 0.5, 0.5], ["O", "32e", 0.2589, 0.2589, 0.2589]], "relaxed_in": "r²SCAN+U (U = 1.7 eV on Mn)", "starting_structure": "a calculated one from the Open Quantum Materials Database"}, "values": {"gap_slope_with_pressure_meV_per_GPa": 5.0, "gap_slope_with_log_volume_eV": -0.75, "least_direct_gap_slope_with_log_volume_eV": -0.75, "log_moment_slope_with_log_volume": 0.03, "hydrostatic_bulk_modulus_GPa": 150}, "ground_state": {"method": "r²SCAN+U", "program": "dft", "energy_above_hull_meV_per_atom": 0, "band_gap_eV": 1.51, "magnetic_order": "antiferromagnetic"}, "notes_on_the_results": {"notes": ["With 2% less and more volume (steps of 0.02 in ln V), and the shape and atoms relaxed, in the same magnetic order, the pressure changes by +3.12 and −2.86 GPa, which is a bulk modulus of 150 GPa.", "The r²SCAN+U gap changes by +14 meV when squeezed and by −16 meV when stretched, so dE/d ln V is −0.75 eV and dE/dP is 5.0 meV per GPa.", "The gap stays direct, so the least direct gap has nearly the same slope.", "The integral of the spin density's size, which is 0.71 μB per atom, changes by −0.06% when squeezed and by +0.05% when stretched, so d ln m/d ln V is 0.03.", "A slope of under 1 eV in the volume is within the method's error, so even its sign is unsure."]}, "run_times": {"this_property": ["r²SCAN+U relaxation in a fixed cell, 3 runs (14 atoms, 6×6×6 k-mesh, spin-polarised): from 17 s (2 steps) to 23 s (3 steps) on 16 vCPUs (AMD EPYC), summing to 58 s.", "r²SCAN+U single point with band energies, 3 runs (14 atoms, 6×6×6 k-mesh, bands at 24 k-points, spin-polarised): 28 to 32 s each on 4 vCPUs (AMD EPYC), summing to 88 s.", "Together these used 21 vCPU-minutes."]}}